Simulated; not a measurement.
{"formula": "LaRuZn11", "space_group": "C2/m", "property": "Bader charges", "method": {"name": "r²SCAN, with Bader's analysis of the density", "program": "our DFT code", "known_error": "In our tests on over 100 crystals, our DFT code's and VASP's mean charges of an element differed by 0.01 e in the median, and by about 0.3 e at most, in perchlorates, where our DFT code's match a calculation with all the electrons."}, "notes": ["Sites are numbered by element in the order of the structure's list, and are given only where an element's atoms differ by 0.05 e or more.", "A Bader charge is not an oxidation state: in a salt it's usually smaller, and in an alloy it also counts how the atoms share the space.", "Our own script averages the atoms' charges, and gives any maximum of the density on a bond between two like atoms of a non-metal or metalloid to those atoms.", "Electrons between the atoms, as in an electride, count as an atom's unless the density has a maximum there."], "values": {"mean_charges_e": {"La": 1.44, "Ru": -0.77, "Zn": -0.06}, "charges_of_unlike_sites_e": {"Zn1": 0.01, "Zn2": -0.18, "Zn3": -0.08, "Zn4": 0.0}, "mean_basin_volumes_Å3": {"La": 21.7, "Ru": 18.5, "Zn": 15.0}}, "structure": {"cell": {"a": 5.075, "b": 12.886, "c": 6.753, "beta": 111.69}, "sites": [["La", "2a", 0, 0, 0], ["Ru", "2c", 0, 0, 0.5], ["Zn", "2d", 0, 0.5, 0.5], ["Zn", "4e", 0.25, 0.25, 0], ["Zn", "8j", 0.118, 0.3841, 0.2293], ["Zn", "8j", 0.1586, 0.1752, 0.3607]], "relaxed_in": "r²SCAN", "starting_structure": "a calculated one from the Alexandria database"}, "ground_state": {"method": "r²SCAN", "program": "our DFT code", "energy_above_hull_meV_per_atom": 48, "magnetic_order": "none"}, "run_times": {"this_property": ["Our DFT code, r²SCAN single point with Bader charges (13 atoms, 450 k-points): 30 s on 16 vCPUs (AMD EPYC)."]}}